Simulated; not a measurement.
{"formula": "CuMg14FeO16", "space_group": "P4/mmm", "property": "magnetic ground state among collinear orders", "method": {"name": "r²SCAN+U (U = 2.5 eV on Fe)", "program": "dft", "known_error": "On oxides and halides with a U in our tests, it told rightly whether a magnet has a net moment or is an antiferromagnet in 158 of 184, missed measured ordered moments by 0.3 μB on average, and gave an order to 10 of 11 that really have none. Its competing phases and elements may have used any of our builds. Put on one zero, their energies agreed within 0.13 meV per atom in nine of ten, but about one magnetic run in fifty ended in another state."}, "notes": ["The moments are spins alone, and a site's is that within a sphere whose radius is about 0.4 of its atom's shortest bond.", "A label such as O1 counts that element's sites, in the structure's order.", "The polarisation is averaged over about 0.1 eV.", "Moments that are too large can reverse the polarisation's sign, as they do in iron.", "r²SCAN binds monovalent Cu in oxides too weakly against divalent Cu and the metal, by about 0.1 eV for each Cu atom in our test against measurement. So it makes Cu₂O unstable against CuO and Cu, though the real one is stable."], "caution": "Some of these results are doubtful; see the notes after them.", "structure": {"cell": {"a": 8.455, "c": 4.193}, "sites": [["Cu", "1a", 0, 0, 0], ["Mg", "2f", 0, 0.5, 0], ["Mg", "4j", 0.247, 0.247, 0], ["Mg", "4m", 0.2491, 0, 0.5], ["Mg", "4o", 0.2478, 0.5, 0.5], ["Fe", "1c", 0.5, 0.5, 0], ["O", "1b", 0, 0, 0.5], ["O", "1d", 0.5, 0.5, 0.5], ["O", "2e", 0, 0.5, 0.5], ["O", "4k", 0.2502, 0.2502, 0.5], ["O", "4l", 0.2586, 0, 0], ["O", "4n", 0.2506, 0.5, 0]], "relaxed_in": "r²SCAN+U (U = 2.5 eV on Fe)", "starting_structure": "a calculated one from the Materials Project"}, "values": {"magnetic_order": "ferrimagnetic", "kind_of_order_is_decided_in_this_method": false, "net_moment_μB_per_formula_unit": 3.68, "magnetisation_T": 0.14, "site_moments_μB": {"Cu": -0.48, "Fe": 3.69, "O1": -0.11, "O2": 0.12, "O6": 0.06}, "spin_polarisation_at_fermi_level_percent": 5, "list_of_orders": [{"order": "the ground state's order (spins opposed in none of the Cu–Cu pairs at 4.19 Å, none of the Fe–Fe pairs at 4.19 Å and all of the Cu–Fe pairs at 5.98 Å)", "energy_meV_per_magnetic_atom": -0.4}, {"order": "spins opposed in none of the Cu–Cu pairs at 4.19 Å, none of the Fe–Fe pairs at 4.19 Å and half of the Cu–Fe pairs at 5.98 Å", "energy_meV_per_magnetic_atom": 0.0}, {"order": "parallel spins", "energy_meV_per_magnetic_atom": 0}, {"order": "spins opposed in all of the Cu–Cu pairs at 4.19 Å, all of the Fe–Fe pairs at 4.19 Å and all of the Cu–Fe pairs at 5.98 Å", "energy_meV_per_magnetic_atom": 47}]}, "ground_state": {"method": "r²SCAN+U", "program": "dft", "energy_above_hull_meV_per_atom": 39}, "notes_on_the_results": {"notes": ["By their coarse meshes of k-points, the list's energies can be several meV off.", "The magnetic order is undecided, since the lowest states are too close to rank with confidence. One of them has opposed spins and no net moment, and the values are for another. Spins are parallel out to 4.19 Å, and opposed in all of the Cu–Fe pairs at 5.98 Å and in all at 7.30 Å. The pairs that O bridges at over 140° are Cu–O–Cu at 4.19 Å (180°), all parallel; and Fe–O–Fe at 4.19 Å (180°), all parallel.", "This is the lowest state found from nine collinear starts. The list's distances and energies, per Cu or Fe atom, are from rougher runs with fewer k-points, on the structure relaxed from parallel spins. With the two compared states relaxed and with the full k-points, this state lies 0.3 meV per Cu or Fe atom below parallel spins. The list leaves out further states, from +17.3 up.", "The electrons with a U may settle in several states, and this is the lowest that a search found in this cell. The orbitals with a U have less symmetry than the starting structure, and the atoms were free to follow. A run that starts from free atoms' orbitals, with high parallel spins, ends instead in another metallic state. That lies 12 meV per atom above the lowest state that a search of the orbitals finds, with both on a starting guess that a learned potential had relaxed and DFT hadn't.", "The ground state's Fermi level lies about 1.0 eV below a gap of about 1.0 eV, with 1 hole between them for every 32 atoms. It isn't a half-metal: the minority spin has a gap of 1.78 eV, but the Fermi level lies 0.17 eV below it.", "The crystal comes out as a metal with its U, which suits insulators: a U favours moments, and an order of charges or orbitals that would open a gap can be missed."]}}